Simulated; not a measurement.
{"formula": "LiTlDyCl5", "space_group": "C2/c", "property": "band gap", "method": {"name": "HSE06, without phonons or spin–orbit coupling, but for the values that name the coupling", "program": "our DFT code", "known_error": "In our tests on ten halides of Tl or Pb, HSE06 without spin–orbit coupling missed the measured gap by 0.3 eV on average, either way."}, "notes": ["HSE06's band edges were sought on its k-mesh, at points where the ground state's bands lie at or near their edges, and where its own levels pointed to a narrower gap. So a place that symmetry doesn't fix is usually taken from those bands, and is only rough.", "Real 4f levels can lie within the gap, and absorb light below it.", "In our tests on five halides of Tl or Pb, HSE06's gap with the coupling was 0.4 to 1.0 eV narrower than the measured one.", "Coordinates of k are in the reciprocal axes of the conventional cell.", "The remaining notes are on the crystal's structure and ground state.", "Dy is calculated as trivalent, with its 4f electrons held in the core, so their moment and levels are left out. Its PAW file is pslibrary's, regenerated with an added f projector that was set by agreement with VASP.", "The ground state's values with spin–orbit coupling are our DFT code's without it, plus the changes that VASP finds in r²SCAN, since our DFT code can't add it with our PAW files that hold 4f electrons in the core."], "caution": "The crystal's structure or ground state is in some doubt; see the notes after the results.", "values": {"band_gap_eV": 5.27, "gap_type": "indirect", "valence_top_at": "Γ", "conduction_bottom_at": "near k = (0.27, 0, −0.16)", "least_direct_gap_eV": 5.33, "least_direct_gap_at": "near k = (0.2, 0, −0.2)", "band_gap_with_spin_orbit_eV": 5.08, "least_direct_gap_with_spin_orbit_eV": 5.11}, "structure": {"cell": {"a": 8.467, "b": 11.79, "c": 9.647, "beta": 110.54}, "sites": [["Li", "4e", 0, 0.3143, 0.25], ["Tl", "4e", 0, 0.6415, 0.25], ["Dy", "4a", 0, 0, 0], ["Cl", "4e", 0, 0.9123, 0.25], ["Cl", "8f", 0.115, 0.1989, 0.1124], ["Cl", "8f", 0.188, 0.4298, 0.4429]], "relaxed_in": "r²SCAN+rVV10", "starting_structure": "a calculated one from the Alexandria database"}, "ground_state": {"method": "r²SCAN+rVV10", "program": "our DFT code", "energy_above_hull_meV_per_atom": 47, "band_gap_eV": 4.59, "band_gap_with_spin_orbit_eV": 4.4, "magnetic_order_without_4f_moments": "none"}, "notes_on_the_results": {"notes": ["At their nearest, the two edges' k-points lie 0.20 Å⁻¹ apart.", "The gap with spin–orbit coupling is HSE06's, less the 0.19 eV that the coupling takes from the gap in VASP's r²SCAN on this structure. That is only an estimate, and may be too wide, since VASP's band edges weren't searched for. The least direct gap with it is estimated in the same way. The coupling can't be added in our DFT code, since our PAW files with 4f electrons in the core are only scalar-relativistic.", "The remaining notes are on the crystal's structure and ground state.", "The ground state's band edges weren't searched for again with spin–orbit coupling, so its gap with that may be too wide."]}, "run_times": {"this_property": ["Our DFT code, HSE06 single point with band energies (16 atoms, 12 k-points, bands at 7 k-points): 2.0 min on 16 vCPUs (AMD EPYC)."]}}